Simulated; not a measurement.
{"step": "Ru(C6H6)(tmm)* + O* → Ru(CH2C(CH)CH2)(C6H6)* + OH*", "covered_by": "O*, 16 in the cell, or 10.1 a nm²", "abbreviations": {"tmm": "trimethylenemethane, C4H6", "C6H6": "benzene, C6H6"}, "face": "Ru(0001)", "about": "Part of a network of reactions for the thermal atomic layer deposition of Ru on itself. The slab was cut from the crystal at rev-vdW-DF2's lattice (a = 2.711, c = 4.276 Å), and is 6.4 Å thick, with its lowest 50% of atoms held. In rev-vdW-DF2's tests of this slab with Cl, CO and an adatom, a finer k-mesh than the energies' moved an energy of adsorption by up to 0.01 eV (0.5%), a wider cell (where the site was the same) by 0.01 eV (0.6%), and more held layers by 0.07 eV (3.3%), where the percentages are of those energies' mean size.", "method": "Plane-wave PAW DFT in our DFT code. rev-vdW-DF2 made the structures and vibrations, from starts that learned potentials proposed, and r²SCAN+rVV10, optB88-vdW and RPBE are single points on those structures. optB88-vdW is close kin to rev-vdW-DF2, so their agreement shows little. RPBE has no dispersion, so it binds large fragments too weakly, to the slab and to each other. A star marks what is adsorbed. Energies are electronic, with no zero-point energy unless they say so. PET-MAD ran with D3 dispersion. The slab is Ru100, with its lowest 50 atoms held, in a cell of 1.59 nm² by 27.5 Å, with a dipole correction. Its k-mesh is 2×2 shifted for structures and 3×3 shifted for energies, which are extrapolated from a Gaussian smearing of 0.2 eV. Each energy had a search for lower electronic states. rev-vdW-DF2's also tested for a magnet, and the other methods have spin only where it found one. In a bond or a structure the slab's atoms are marked (s) and the layer's (l), and z is from the slab's highest atom under the layer alone. Atoms count as bonded within 1.22 times the sum of their covalent radii plus 0.1 Å, and hollows of different stacking aren't told apart. Wavenumbers are with the slab held still, so by the reduced mass the stretch of a bond to one of its atoms is too low, by up to about half where that atom is much the lighter. The layer is held still too, so the stretch of a heavy atom's bond to one of its light atoms can be several times too low. The layer's copies are spectators, and whatever the equation names is added to them. Every structure has that same count, which stay whole on the slab but are arranged anew, and its energy is taken against the layer alone, as its own search arranged it, which needn't be the lowest way. What is added can squeeze the spectators into the rest of a small cell, which can cost more than on a wide face at this coverage. Only a metal atom that is added, bare or in a complex, may bond to spectators, and not if one of its ligands is their like. Any other bond to one counts as another species, and so as another step. Whether such a layer would form, or last at a process's temperature, isn't tested here. Each reactant and product is at its lowest found, in a cell of its own with the whole layer. But Ru(C6H6)(tmm)* was sought by landing the free molecule, so a lower form may lie behind a barrier. A path may pass through such a form, and the values still count from the given one.", "the_layer_alone_in_rev-vdW-DF2": {"copies_by_their_bonds": {"O to 3 Ru": 16}}, "search": "The learned potential PET-MAD began 18 scans and 40 guesses with the bonds half made, tried tops in 64 further arrangements of the spectators, and refined the lowest. DFT tried 1 of its lowest paths, and a lower one may exist. Moves between sites, of the spectators too, are taken to be faster than the step.", "known_errors": ["Against 15 barriers of small molecules on Ru, Rh, Ir and NiAl, derived from measurements (three are those of functionals that match molecular beams, one of them RPBE), the mean absolute error was 0.41 eV (46% of the mean size) in rev-vdW-DF2, 0.50 (55%) in r²SCAN+rVV10, 0.35 (39%) in optB88-vdW and 0.16 (18%) in RPBE. On average rev-vdW-DF2 put the 7 from the gas 0.56 eV (77%) too low, the 5 splittings on the surface 0.29 eV (31%) too low and the 3 recombinations 0.28 eV (22%) too high. In rev-vdW-DF2, 29 differences between them of over 0.2 eV (0.87 on average) were 58% off, and 86% had the right sign. So rev-vdW-DF2 missed our pass mark (0.2 eV and 25%, with differences under 50% off and 85% right in sign). RPBE met it. Trends between faces are barely tested. No measured case had a halogen, a precursor or a large ligand, or was on Mo or a silicide.", "In all 26 whole reactions that were checked against tabulated enthalpies (of metal halides, carbonyls and RuO₄), all four methods put the way from the gaseous precursor to the film too far uphill, by a mean 1.6 to 1.9 eV a molecule (47% to 57% of the mean size). Their spread doesn't show this error, and how it's shared among the steps is unknown.", "That check is of clean faces. Among spectators only two values were checked, water's binding among O on Ru and CO's barrier to burning among O on Rh (with 0.44 of a layer, against the measured 0.5), and the mean absolute error was 0.18 eV (20% of the mean size) in rev-vdW-DF2, 0.33 (37%) in r²SCAN+rVV10, 0.18 (21%) in optB88-vdW and 0.27 (30%) in RPBE. These are too few for a pass.", "A lower arrangement may exist. A fragment that is no step's reactant has seldom had such a start.", "Of 161 random states and tops on covered faces, a search twice as long from another seed found one lower by over 0.1 eV for 29 (18%), by 1.12 eV at most, and only a higher one for 25. It found one for 1 of the 2 that had none.", "In 14 random cases with no spin in the narrower cells, VASP's r²SCAN+rVV10 gave the saddles' heights over their two ends within 0.008 eV of this program's on average (1.0% of their mean size), and 0.04 eV at worst."], "outcome": "The top is a saddle that was converged on DFT's forces, with a negative curvature along its mode. DFT relaxations from its two sides gave the structures before and after it. Those could stop at 0.05 eV/Å, so either may be a shelf and no true minimum.", "top_above_the_reactants_eV": {"covered": {"rev-vdW-DF2": 1.05, "r²SCAN+rVV10": 1.08, "optB88-vdW": 1.06, "RPBE": 1.34, "range": "0.29 eV, 26% of their mean size (0.03 eV without RPBE)"}, "clean": {"rev-vdW-DF2": 1.49, "r²SCAN+rVV10": 1.59, "optB88-vdW": 1.49, "RPBE": 1.28}}, "rise_of_the_top_from_the_clean_face_eV": {"rev-vdW-DF2": 1.03, "r²SCAN+rVV10": 1.02, "optB88-vdW": 0.82, "RPBE": 1.18, "range": "0.36 eV, 36% of their mean size (0.21 eV without RPBE)", "signs": "agree"}, "rates": {"about": "By transition-state theory, at kT/h over the highest in free energy of the top and the two sides, with no tunnelling, diffusion or count of equivalent paths. Where two fragments meet, a constant is per site, and is to be multiplied by both coverages. The adsorbate's atoms vibrate harmonically on a rigid slab, with imaginary modes and those under 50 cm⁻¹ raised to that, which understates the entropy of what is loosely bound. They leave out the layer's own vibrations and the entropy of its arrangements. The products apart have no energy here, so no rise to them is counted.", "°C": [200, 300, 400], "forward": {"rev-vdW-DF2_zero_point_change_to_the_top_eV": -0.15, "rev-vdW-DF2_prefactor_over_the_top_at_300_°C_per_s": "5.7e+12", "log10_rate_constant_per_s": {"rev-vdW-DF2": [3.1, 4.9, 6.1], "r²SCAN+rVV10": [2.8, 4.6, 5.9], "optB88-vdW": [3.0, 4.7, 6.0], "RPBE": [0.0, 2.3, 3.9], "range": [3.1, 2.6, 2.2], "range_without_RPBE": [0.3, 0.3, 0.2]}}}, "in_rev-vdW-DF2": {"apart": {"Ru(C6H6)(tmm)*": "C to 1 Ru", "O*": "O to 3 Ru"}, "along_the_path": {"before": {"eV_against_the_top_on_the_structures_mesh": -1.01, "parting_C9–H10_Å": 1.15, "forming_H10–O24_Å": 2.55, "bonded": "C to 1 Ru; O to 3 Ru"}, "top": {"eV_against_the_top_on_the_structures_mesh": 0.0, "parting_C9–H10_Å": 1.62, "forming_H10–O24_Å": 1.25, "bonded": "C to 1 Ru; O to 3 Ru"}, "after": {"eV_against_the_top_on_the_structures_mesh": -0.19, "parting_C9–H10_Å": 2.28, "forming_H10–O24_Å": 1.02, "bonded": "C to 1 Ru; O to 3 Ru"}}, "at_the_top": {"bonds_to_the_slab_Å": {"C9–Ru(s)": [2.14], "O24–Ru(s)": [2.05, 2.05, 2.31]}, "own_bonds_Å": {"Ru1–C2": 2.2, "Ru1–C5": 2.06, "C2–C5": 1.43, "Ru1–C6": 2.19, "C5–C6": 1.42, "Ru1–C9": 2.37, "C5–C9": 1.46, "Ru1–C12": 2.23, "Ru1–C14": 2.28, "C12–C14": 1.41, "Ru1–C16": 2.29, "C14–C16": 1.43, "Ru1–C18": 2.28, "C16–C18": 1.41, "Ru1–C20": 2.2, "C18–C20": 1.43, "Ru1–C22": 2.19, "C12–C22": 1.43, "C20–C22": 1.42, "H10–O24": 1.25}, "bader_charge_e": -0.27, "bader_charges_e": {"Ru1": 0.7, "C2": -0.13, "C5": -0.06, "C6": -0.12, "C9": -0.39, "C12": -0.06, "C14": -0.07, "C16": -0.06, "C18": -0.06, "C20": -0.07, "C22": -0.08, "O24": -0.9}, "work_function_eV": {"the_layer_alone": 6.42, "with_it": 4.78}, "wavenumbers_cm-1": "1267i 37 42 58 75 84 129 137 201 216 278 293 301 332 349 368 380 392 418 431 452 528 557 596 597 614 725 750 770 780 800 847 865 886 894 907 921 929 948 954 968 974 992 996 1003 1010 1111 1130 1132 1138 1203 1315 1315 1350 1380 1419 1425 1447 1453 1484 1497 2988 3028 3051 3099 3107 3111 3116 3120 3120 3124 3170", "to_the_nearest_spectators_Å": ["H11–O(l) 2.09", "H7–O(l) 2.18", "H17–O(l) 2.56"], "structure_Å": "Ru1 0.00 0.00 3.93; C2 -2.10 0.51 4.36; H3 -2.46 -0.02 5.25; H4 -2.34 1.57 4.29; C5 -1.89 -0.23 3.15; C6 -1.41 -1.56 3.35; H7 -1.07 -2.16 2.50; H8 -1.78 -2.13 4.20; C9 -1.35 0.59 2.07; H10 0.20 1.08 2.14; H11 -1.66 1.63 2.24; C12 0.95 1.15 5.60; H13 0.52 2.00 6.12; C14 1.77 1.34 4.48; H15 1.98 2.34 4.11; C16 2.27 0.20 3.76; H17 2.87 0.36 2.86; C18 1.98 -1.11 4.18; H19 2.34 -1.96 3.60; C20 1.13 -1.30 5.30; H21 0.84 -2.31 5.60; C22 0.62 -0.19 6.02; H23 -0.05 -0.34 6.86; O24 1.03 1.70 1.45; Ru(s) -1.45 0.26 -0.04; Ru(s) -0.03 2.56 -0.09; Ru(s) 1.26 0.36 -0.09; Ru(s) 2.53 2.60 -0.06; O(l) -1.40 3.37 1.11; O(l) -0.10 -3.59 1.18; O(l) 4.01 -1.24 1.23"}}, "notes": ["Some of the clean face's values are from a cell of another width."], "run_times": ["a search for a fragment's layers with the learned potential PET-MAD (137 atoms): 3,325 s on 16 vCPUs (AMD EPYC).", "anneals by molecular dynamics, and relaxations with a learned potential, and not DFT (116 atoms): 103 s on one shared H100.", "relaxations with a learned potential, and not DFT (116 atoms): 1 s on one shared H100.", "rev-vdW-DF2 relaxation of a slab in our DFT code, 4 runs (116 atoms): 72 to 121 s each on 16 vCPUs (AMD EPYC).", "rev-vdW-DF2 single point on a slab in our DFT code, with a search for lower electronic states, 4 runs (116 to 140 atoms): 77 to 1,527 s each on 16 vCPUs (AMD EPYC).", "a search for a fragment's poses with the learned potential PET-MAD (123 atoms): 1,322 s on 16 vCPUs (AMD EPYC).", "a search for a step's saddles with the learned potential PET-MAD, 2 runs (124 to 140 atoms): 3,248 to 3,751 s each on 16 vCPUs (AMD EPYC).", "a search for a fragment's poses among spectators with the learned potential PET-MAD (139 atoms): 347 s on 16 vCPUs (Intel Xeon).", "rev-vdW-DF2 search for a saddle and its ends in our DFT code, with the learned potential PET-MAD choosing the steps (140 atoms): 3,618 s on 16 vCPUs (Intel Xeon).", "r²SCAN+rVV10 single point on a slab in our DFT code, with a search for lower electronic states, 2 runs (116 to 140 atoms): 467 to 572 s each on 16 vCPUs (AMD EPYC).", "optB88-vdW single point on a slab in our DFT code, with a search for lower electronic states, 2 runs (116 to 140 atoms): 109 to 255 s each on 16 vCPUs (AMD EPYC, Intel Xeon).", "RPBE single point on a slab in our DFT code, with a search for lower electronic states, 2 runs (116 to 140 atoms): 77 to 180 s each on 16 vCPUs (AMD EPYC, Intel Xeon).", "rev-vdW-DF2 force constants of an adsorbate by finite differences in our DFT code, 4 runs (140 atoms): 1,695 to 5,742 s each on 16 vCPUs (AMD EPYC, Intel Xeon)."]}